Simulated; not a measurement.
{"material": "amorphous SiO₂/largely crystalline HfO₂ with an oxide layer of 50% In and 50% Ti", "family": "dipole layers between amorphous silica and largely crystalline hafnia", "design": {"dopant": "In", "codopant": "Ti", "share": 50}, "added_cations_1e14_per_cm2": {"In": 3.63, "Ti": 3.63}, "method": "Learned potentials made this structure. NEP89 quenched the two films, and PET-MAD relaxed them, and then, with every mass set to 25 u, melted the middle of the stack at 5000 K, held it at 3200 K for 4.5 ps, cooled it to 1400 K in 9 ps and then to 100 K, and relaxed it. r²SCAN at 500 eV (PAW, Γ point, dipole correction) then relaxed it for up to 12 steps, towards 0.12 eV/Å. Atoms tagged 0 stayed where the potentials put them, and those tagged 2 moved as one body. The undoped stacks' and crystalline oxides' values were calculated beforehand in the DFT code, with the same PAW files. A threshold shift is the vacuum step of a blank, which is the same stack with a layer of HfO₂, less this stack's.", "check_against_measurements": "This method missed its check: for six elements, differences between mean shifts were 0.32 V off, where 0.25 was allowed and predicting no change gives 0.44. That supports a large change's direction, and not its size. The other quantities are unchecked. No measured shift was compared for In. Measured with Ti alone, in other stacks: about +0.25 V for 1 nm of its oxide (Maeng et al., Applied Physics Letters 96, 082905, 2010).", "limits": "There is no silicon channel, gate metal or fixed charge, and the layer was put at the interface by hand. The potentials have no explicit long-range electrostatics. PET-MAD's energies favour large dipoles more than r²SCAN's do, so it probably exaggerates differences between layers. The slab's free faces can set its gap. The melt's height is fixed by an assumed volume for each oxide, which the added thickness mostly repeats.", "note": "This is one small glass. Its step scatters from glass to glass by 0.6 to 1.2 V, depending on the layer, so only the mean of many is a prediction. A state's shares are as the DFT code divides it among the atoms, and another division would give other shares.", "zero_of_the_shifts": "The blank only adds HfO₂ to HfO₂, which should shift nothing, yet its vacuum step lies 0.26 ± 0.05 V from that of the stack with no layer, for an unknown cause. So the zero of these shifts is unsure by about that much, and those from the blank were mostly more negative than the measured ones. This layer's mean shift is negative from the blank and positive from the stack with no layer, so the calculation doesn't show which way it moves a threshold.", "threshold_shift_of_all_cells_V": {"mean": -0.048, "standard_error": 0.059, "cells": 126, "mean_from_the_stack_with_no_layer": 0.223}, "r2SCAN": {"vacuum_step_hafnia_less_silica_eV": -1.566, "slab_gap_eV": 2.967, "highest_filled_state_shares": {"O": 0.95, "Si": 0.0, "Hf": 0.04, "Ti": 0.0, "In": 0.0}, "lowest_empty_state_shares": {"O": 0.2, "Si": 0.01, "Hf": 0.01, "Ti": 0.76, "In": 0.01}, "threshold_shift_V": -0.361, "largest_force_left_eV_per_angstrom": 0.1, "dopants": {"In": {"effective_coordination_number": 4.84, "oxygen_bond_angstrom": 2.141, "share_of_its_oxygens_on_Si": 0.45, "share_of_its_oxygens_on_Hf": 0.6}, "Ti": {"effective_coordination_number": 4.58, "oxygen_bond_angstrom": 1.887, "share_of_its_oxygens_on_Si": 0.32, "share_of_its_oxygens_on_Hf": 0.63}}, "Si_O_Si_bridges": 43, "oxygens_on_one_Si": 11, "O_O_bonds": 0}, "structure_from_the_learned_potentials": {"cell_angstrom": [10.5, 10.5, 29.0], "elements": "O O O O Si O O Si Si Si O O Si O O O O Si Si O O O O O Si Si O Si O O O O O Si Si Si O Si Si Si Si O O O O O O Si O O O O O O O O O O Si Si Si O O Si O O Si O O O Si O O O O O Hf O O Hf O O O O Hf O O O O O O O Hf O Hf O Hf O O Hf O O Hf Hf Hf Hf O Hf Hf O O Hf O O Hf O O O O O O Hf Hf O Hf O O O O O Hf Hf Hf O O Hf O Hf O O Hf O O O O Ti O O Ti In Ti O O O O O O Ti In In O O In O O O", "tags": "1011010000011000100100010110010101111111100011011001010111101110100100012111122221221221111122111222111211122112121221212111211212122222122112221111111111111111111111", "positions_angstrom": [[2.917, 7.26, 9.743], [8.428, 9.501, 7.44], [1.149, 2.628, 9.718], [1.597, 5.538, 13.632], [6.46, 1.243, 5.963], [7.207, 6.704, 11.877], [7.334, 5.438, 5.68], [0.918, 10.482, 6.477], [5.293, 10.36, 8.208], [8.407, 6.592, 6.138], [3.147, 2.494, 6.046], [9.829, 6.314, 12.581], [6.716, 8.042, 11.044], [2.041, 4.934, 6.016], [6.105, 4.55, 7.93], [6.341, 0.931, 7.556], [5.227, 10.441, 9.831], [0.314, 2.493, 8.29], [7.405, 8.448, 8.135], [1.623, 10.159, 10.186], [0.814, 1.424, 7.2], [8.409, 8.034, 5.308], [5.873, 8.886, 7.746], [4.545, 5.289, 10.046], [0.693, 5.272, 6.884], [5.363, 10.445, 11.488], [5.655, 1.479, 12.0], [3.574, 0.929, 6.091], [9.287, 2.164, 8.683], [5.304, 2.816, 9.777], [3.861, 0.274, 7.567], [4.08, 10.006, 12.296], [2.281, 0.068, 5.579], [0.487, 9.486, 9.275], [0.955, 5.318, 15.252], [0.552, 5.386, 12.25], [6.915, 5.276, 14.0], [1.391, 6.756, 9.582], [9.027, 1.217, 9.981], [6.436, 5.344, 12.446], [1.66, 1.176, 13.746], [7.872, 6.982, 7.631], [10.147, 10.115, 5.529], [5.003, 0.852, 5.293], [6.632, 9.439, 11.876], [0.324, 7.954, 9.811], [0.218, 3.897, 7.549], [6.346, 2.512, 10.981], [2.736, 1.572, 14.884], [9.927, 5.966, 6.113], [1.153, 6.205, 8.112], [5.209, 7.742, 10.589], [7.592, 0.254, 5.303], [1.873, 1.849, 12.281], [3.555, 4.084, 8.057], [7.526, 1.589, 10.372], [4.849, 5.8, 12.376], [6.747, 3.949, 11.669], [0.726, 2.475, 11.3], [6.264, 4.364, 6.298], [4.048, 6.656, 10.828], [9.57, 10.249, 9.573], [1.216, 5.71, 10.812], [4.898, 4.13, 8.97], [9.889, 1.573, 11.315], [6.743, 2.852, 5.848], [3.355, 4.049, 6.431], [0.274, 3.813, 12.094], [0.94, 9.397, 7.681], [4.732, 4.597, 5.743], [8.635, 9.6, 5.83], [7.596, 8.335, 9.736], [4.582, 9.5, 21.891], [9.296, 8.578, 14.468], [5.398, 6.985, 17.558], [6.099, 4.802, 19.435], [9.721, 2.468, 19.205], [7.351, 0.754, 23.651], [2.054, 9.498, 21.685], [0.811, 2.5, 23.274], [7.351, 7.756, 23.663], [0.76, 3.815, 19.704], [7.351, 4.249, 23.657], [4.908, 4.254, 23.7], [5.831, 5.761, 15.894], [4.908, 7.748, 23.702], [4.587, 2.502, 21.886], [8.57, 4.065, 20.058], [1.31, 10.065, 13.491], [4.276, 7.267, 15.09], [3.466, 4.168, 20.03], [9.153, 8.055, 17.051], [6.056, 2.501, 23.28], [9.83, 9.5, 21.894], [3.704, 3.188, 15.951], [1.809, 4.106, 15.785], [6.745, 2.918, 19.711], [4.909, 0.753, 23.702], [7.302, 6.009, 21.702], [6.055, 9.5, 23.283], [3.072, 7.228, 12.187], [0.246, 1.516, 14.545], [6.911, 1.255, 16.726], [0.806, 6.001, 23.276], [2.371, 2.447, 19.529], [4.638, 8.691, 16.845], [3.276, 0.703, 20.076], [3.468, 7.75, 22.171], [6.051, 6.001, 23.283], [10.052, 6.176, 18.544], [2.81, 2.345, 17.582], [8.715, 7.752, 22.184], [7.772, 10.038, 17.787], [7.301, 9.502, 21.698], [4.316, 5.718, 18.913], [4.585, 6.002, 21.883], [10.164, 4.254, 23.704], [1.179, 6.787, 15.882], [2.104, 7.754, 23.649], [1.122, 8.154, 19.342], [9.831, 6.004, 21.89], [1.096, 5.851, 19.68], [6.926, 9.802, 19.513], [7.899, 2.711, 18.025], [3.471, 4.252, 22.168], [10.168, 2.917, 17.224], [5.032, 9.332, 18.752], [2.058, 2.503, 21.685], [7.052, 7.442, 15.411], [2.105, 4.248, 23.642], [0.597, 7.983, 17.382], [3.473, 0.751, 22.168], [8.719, 4.253, 22.183], [10.164, 0.752, 23.703], [9.834, 2.504, 21.89], [0.81, 9.498, 23.275], [4.597, 4.635, 17.156], [8.722, 0.752, 22.18], [2.104, 0.748, 23.639], [3.683, 7.526, 20.076], [2.893, 9.251, 19.466], [2.055, 6.007, 21.689], [10.162, 7.749, 23.707], [7.307, 2.506, 21.696], [0.796, 1.238, 18.939], [10.089, 10.165, 14.786], [8.486, 0.979, 20.073], [5.297, 2.086, 16.096], [3.57, 6.212, 13.807], [8.638, 6.599, 14.19], [7.906, 8.96, 16.125], [7.831, 2.727, 15.477], [2.399, 5.956, 18.296], [4.316, 4.734, 14.62], [2.729, 9.01, 17.45], [7.539, 5.207, 16.959], [0.5, 9.934, 16.362], [8.725, 3.822, 16.413], [2.334, 9.217, 11.808], [1.109, 1.509, 16.658], [8.453, 0.212, 15.476], [6.035, 1.271, 18.906], [7.951, 6.052, 18.997], [9.828, 5.036, 15.217], [5.998, 9.868, 16.096], [7.806, 7.939, 19.82]]}, "structure_after_r2SCAN": {"cell_angstrom": [10.5, 10.5, 29.0], "elements": "O O O O Si O O Si Si Si O O Si O O O O Si Si O O O O O Si Si O Si O O O O O Si Si Si O Si Si Si Si O O O O O O Si O O O O O O O O O O Si Si Si O O Si O O Si O O O Si O O O O O Hf O O Hf O O O O Hf O O O O O O O Hf O Hf O Hf O O Hf O O Hf Hf Hf Hf O Hf Hf O O Hf O O Hf O O O O O O Hf Hf O Hf O O O O O Hf Hf Hf O O Hf O Hf O O Hf O O O O Ti O O Ti In Ti O O O O O O Ti In In O O In O O O", "tags": "1011010000011000100100010110010101111111100011011001010111101110100100012111122221221221111122111222111211122112121221212111211212122222122112221111111111111111111111", "positions_angstrom": [[2.987, 7.331, 9.713], [8.428, 9.501, 7.44], [1.195, 2.59, 9.668], [1.754, 5.343, 13.467], [6.46, 1.243, 5.963], [7.338, 6.68, 11.8], [7.334, 5.438, 5.68], [0.918, 10.482, 6.477], [5.293, 10.36, 8.208], [8.407, 6.592, 6.138], [3.147, 2.494, 6.046], [9.997, 6.252, 12.451], [6.793, 8.036, 11.029], [2.041, 4.934, 6.016], [6.105, 4.55, 7.93], [6.341, 0.931, 7.556], [5.239, 10.427, 9.83], [0.314, 2.493, 8.29], [7.405, 8.448, 8.135], [1.683, 10.197, 10.128], [0.814, 1.424, 7.2], [8.409, 8.034, 5.308], [5.873, 8.886, 7.746], [4.516, 5.267, 10.033], [0.693, 5.272, 6.884], [5.402, 10.434, 11.484], [5.685, 1.477, 11.977], [3.574, 0.929, 6.091], [9.287, 2.164, 8.683], [5.304, 2.793, 9.742], [3.861, 0.274, 7.567], [4.109, 9.969, 12.268], [2.281, 0.068, 5.579], [0.533, 9.488, 9.27], [1.127, 5.085, 15.068], [0.688, 5.287, 12.122], [7.115, 5.093, 13.841], [1.474, 6.755, 9.555], [9.048, 1.175, 9.954], [6.592, 5.29, 12.321], [1.777, 1.007, 13.567], [7.872, 6.982, 7.631], [10.147, 10.115, 5.529], [5.003, 0.852, 5.293], [6.664, 9.419, 11.873], [0.43, 7.958, 9.858], [0.218, 3.897, 7.549], [6.38, 2.466, 10.911], [2.876, 1.324, 14.704], [9.927, 5.966, 6.113], [1.153, 6.205, 8.112], [5.304, 7.707, 10.531], [7.592, 0.254, 5.303], [1.968, 1.784, 12.162], [3.555, 4.084, 8.057], [7.535, 1.498, 10.333], [5.021, 5.768, 12.304], [6.864, 3.924, 11.487], [0.78, 2.392, 11.234], [6.264, 4.364, 6.298], [4.126, 6.652, 10.781], [9.606, 10.216, 9.547], [1.386, 5.63, 10.712], [4.898, 4.13, 8.97], [9.931, 1.512, 11.277], [6.743, 2.852, 5.848], [3.355, 4.049, 6.431], [0.322, 3.74, 11.989], [0.94, 9.397, 7.681], [4.732, 4.597, 5.743], [8.635, 9.6, 5.83], [7.658, 8.371, 9.723], [4.78, 9.21, 21.631], [9.395, 8.422, 14.226], [5.566, 6.733, 17.364], [6.296, 4.522, 19.193], [9.915, 2.196, 18.947], [7.549, 0.464, 23.391], [2.251, 9.208, 21.425], [1.009, 2.211, 23.013], [7.548, 7.466, 23.403], [0.955, 3.538, 19.466], [7.548, 3.959, 23.397], [5.105, 3.964, 23.44], [6.013, 5.516, 15.706], [5.105, 7.458, 23.442], [4.784, 2.213, 21.626], [8.768, 3.785, 19.806], [1.388, 9.915, 13.279], [4.426, 7.052, 14.964], [3.686, 3.865, 19.786], [9.312, 7.757, 16.759], [6.254, 2.211, 23.02], [10.027, 9.21, 21.634], [3.888, 2.962, 15.712], [1.984, 3.864, 15.572], [6.935, 2.642, 19.459], [5.107, 0.463, 23.442], [7.5, 5.719, 21.442], [6.252, 9.21, 23.023], [3.18, 7.138, 12.134], [0.373, 1.348, 14.375], [7.074, 1.03, 16.474], [1.003, 5.711, 23.016], [2.569, 2.182, 19.282], [4.83, 8.455, 16.622], [3.474, 0.436, 19.825], [3.666, 7.461, 21.911], [6.248, 5.712, 23.023], [10.238, 5.915, 18.298], [3.028, 2.099, 17.347], [8.913, 7.462, 21.924], [7.972, 9.781, 17.538], [7.498, 9.212, 21.438], [4.51, 5.457, 18.689], [4.783, 5.713, 21.623], [10.361, 3.965, 23.444], [1.372, 6.555, 15.685], [2.302, 7.464, 23.389], [1.322, 7.882, 19.078], [10.029, 5.714, 21.63], [1.281, 5.574, 19.425], [7.139, 9.533, 19.261], [8.088, 2.459, 17.771], [3.669, 3.962, 21.908], [10.36, 2.651, 16.984], [5.23, 9.076, 18.529], [2.255, 2.213, 21.425], [7.169, 7.242, 15.226], [2.302, 3.958, 23.382], [0.748, 7.771, 17.143], [3.67, 0.461, 21.908], [8.916, 3.963, 21.923], [10.362, 0.462, 23.442], [10.031, 2.215, 21.63], [1.007, 9.208, 23.015], [4.798, 4.367, 16.938], [8.919, 0.462, 21.92], [2.302, 0.459, 23.379], [3.861, 7.244, 19.818], [3.095, 8.992, 19.216], [2.252, 5.717, 21.429], [10.36, 7.459, 23.447], [7.504, 2.217, 21.436], [0.988, 0.965, 18.693], [10.216, 9.99, 14.549], [8.662, 0.7, 19.809], [5.475, 1.853, 15.804], [3.707, 6.031, 13.689], [8.82, 6.412, 14.079], [8.071, 8.75, 15.883], [7.989, 2.526, 15.224], [2.596, 5.633, 18.058], [4.499, 4.53, 14.41], [2.917, 8.795, 17.202], [7.725, 4.968, 16.73], [0.631, 9.698, 16.13], [8.907, 3.569, 16.184], [2.445, 9.097, 11.62], [1.314, 1.253, 16.435], [8.594, 0.032, 15.26], [6.223, 1.015, 18.628], [8.141, 5.777, 18.751], [10.007, 4.817, 15.02], [6.172, 9.649, 15.872], [8.007, 7.672, 19.556]]}, "run_times": ["melt and quench of 2 cells with the learned potential PET-MAD, 64 runs (166 atoms): 2,006 to 6,057 s each on 4 vCPUs (AMD EPYC, Intel Xeon).", "r²SCAN relaxation, 127 runs (166 atoms): 87 to 971 s each on 16 vCPUs (AMD EPYC, Intel Xeon).", "HSE06 single point, 4 runs (166 atoms): 554 to 1,938 s each on 16 vCPUs (AMD EPYC, Intel Xeon)."]}